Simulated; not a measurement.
{"conductor": "Mo (bcc)", "boundary": "Σ7 (321)[-111] symmetric tilt boundary", "disorientation_deg": 38.2, "guest": "P", "series": ["The resistance that guests add to the Σ7 (321)[-111] symmetric tilt boundary of Mo (bcc)", "The resistance that P adds to conductors' grain boundaries"], "method": "Landauer transmission at zero bias between two semi-infinite perfect crystals, from plane-wave PAW DFT in our DFT code, in r²SCAN, PBEsol and LAK (the meta-GGA of Lebeda, Aschebrock and Kümmel), all on one structure. The junction's potential comes from a slab of 59 atoms, with about 15 Å or more of each crystal, k-points that span 38 Å or more, a Gaussian smearing of 0.1 eV and no search for lower electronic states. Each crystal's potential comes from a bulk run of its own. The plane waves fade out smoothly around 450 eV in r²SCAN, 300 eV in PBEsol and 570 eV in LAK. The conductance per area, G, is averaged over the electrons' energies at 300 K, with the atoms at rest, and is summed over 1,416 inequivalent k-points in r²SCAN, which the program refined. With G₁ and G₂ the perfect crystals' ballistic conductances, the specific resistance is 1/G − (1/G₁ + 1/G₂)/2, a formula that takes the arriving electrons' directions to be randomised. 1 fΩ m² is 10⁻¹⁵ Ω m². Those sizes and methods are of the cell with 5.38 guests per nm². The clean boundary has the same cutoffs, in its own repeat.", "structure_found_by": "The clean boundary is flat, ordered and at 0 K. 2,444 trials on interatomic potentials, ranked by the learned potential PET-MAD, proposed its forms. r²SCAN relaxed the best in a periodic bicrystal, whose boundaries are about 13 Å apart, and this is the lowest that ended soundly, or the simplest that ties with it. It was then set between two perfect crystals at r²SCAN's lattice, which were held at the offset of that bicrystal's grains, and r²SCAN relaxed the 20 Å between them again, in a slab with about 7 Å or more of each. At 1.08 guests per nm², a learned potential proposed the guest's sites, r²SCAN relaxed 7 of them, and the lowest sound one was taken. Each denser cell starts from that site in a smaller repeat, with no new search, so it needn't be the lowest form at its coverage, and whether it would form wasn't calculated. Every cell was relaxed as a bicrystal with guests at one of its two boundaries, whose grains could part and slide, and then between perfect crystals as the clean one was. The guests are an ordered array, and not a random one. The dilute guest had no moment over 0.1 μB, so no cell has spin.", "tests": "On 15 ordered grain boundaries in 11 conductors, 25 Å of each crystal in the slab changed the resistance by at most 0.5%. Relaxing a region about 10 Å thicker around each of those boundaries changed its resistance by at most 2%. As a second code, SIESTA with TBtrans repeated 200 of our smaller ordered boundaries in PBEsol, on the same structures and by the same formula. Of those, 95 had a guest, and 183 were drawn at random. It gave no result on 2 more. Our DFT code's whole resistance differed from SIESTA's by a median 1.3%, and by at most 20%. In seven null tests, in which the guest was the host's own atom in a shaken supercell, the resistance came within 1.5% of the clean boundary's, and our margin for a real change is twice that. Without the refined run, what the guests add in the main method moved by a median 0.2% of the clean boundary's resistance, and by at most 3%, in 51 cells of 19 cases. A null test at copper's coherent twin was then 3.6% off, so without that run the margin is 7% at a boundary that reflects under a tenth.", "lab_check": "We found no usable measurement of what a known amount of an impurity adds to a boundary's resistance. On elemental metals' clean boundaries this method missed its lab check, as in earlier studies, since real polycrystals resisted up to several times as much.", "the_dilute_site": {"about": "In r²SCAN, PBEsol and RPBE, on r²SCAN's structures, scaled to each method's lattice, at a fixed length and at 0 K. A negative energy favours the boundary over the guest's lowest site in the bulk. In 20 tests, twice the area moved such an energy by about 0.04 eV on average (3 to 6% of the mean size), and by 0.2 eV at most. The lab check above isn't of these energies.", "sort": "in place of Mo", "distance_from_the_boundary's_plane_A": 0.59, "segregation_energy_eV": {"r²SCAN": -1.67, "PBEsol": -1.55, "RPBE": -1.52}}, "by_coverage": [{"guests_per_nm2": 1.08, "guests'_spacing_along_their_rows_and_between_those_A": [9.3, 9.9], "doubts": ["Some of these results are doubtful; see the notes after them."], "results": {"r²SCAN": {"specific_resistance_fOhm_m2": 0.833, "conductance_per_fOhm_m2": 0.5982, "perfect_crystal's_ballistic_conductance_per_fOhm_m2": 1.19, "percent_of_channels_reflected": 49.8, "program's_estimate_of_the_k_sum's_error_in_the_conductance_percent": 0.7}, "PBEsol": {"specific_resistance_fOhm_m2": 0.8, "conductance_per_fOhm_m2": 0.6206, "perfect_crystal's_ballistic_conductance_per_fOhm_m2": 1.23, "percent_of_channels_reflected": 49.7, "program's_estimate_of_the_k_sum's_error_in_the_conductance_percent": 0.7}, "LAK": {"specific_resistance_fOhm_m2": 0.877, "conductance_per_fOhm_m2": 0.5715, "perfect_crystal's_ballistic_conductance_per_fOhm_m2": 1.15, "percent_of_channels_reflected": 50.1, "program's_estimate_of_the_k_sum's_error_in_the_conductance_percent": 0.7}}, "clean_boundary's_specific_resistance_fOhm_m2": {"r²SCAN": 0.767, "PBEsol": 0.738, "LAK": 0.802}, "added_resistance_fOhm_m2": {"r²SCAN": 0.066, "PBEsol": 0.062, "LAK": 0.075}, "added_as_percent_of_the_clean": {"r²SCAN": 9, "PBEsol": 8, "LAK": 9}, "agreement": "All 3 methods with a value have it raise the resistance, by 8% to 9%.", "in_r²SCAN": {"guest's_neighbours_within_1.25_times_its_shortest_bonds_A": {"Mo": [2.43, 2.47, 2.52, 2.58, 2.62, 2.65, 2.78, 2.9, 2.91, 3.04]}, "widening_over_the_clean_boundary_A": -0.09, "grains'_slide_from_the_start_A": 0.25, "largest_change_in_a_distance_under_3.5_A_from_the_start_A": 0.24, "guest's_Bader_charge_e": -1.12}, "notes_on_the_results": {"doubts": ["In r²SCAN and PBEsol and LAK this cell or the clean one lacks the second, refined self-consistent run, so their difference is less sure.", "In the transmission's longer slab r²SCAN leaves a force of 0.12 eV/Å on a relaxed atom."]}}, {"guests_per_nm2": 2.69, "guests'_spacing_along_their_rows_and_between_those_A": [5.5, 6.8], "doubts": ["Some of these results are doubtful; see the notes after them."], "results": {"r²SCAN": {"specific_resistance_fOhm_m2": 1.05, "conductance_per_fOhm_m2": 0.5293, "perfect_crystal's_ballistic_conductance_per_fOhm_m2": 1.19, "percent_of_channels_reflected": 55.5, "program's_estimate_of_the_k_sum's_error_in_the_conductance_percent": 0.8}, "PBEsol": {"specific_resistance_fOhm_m2": 0.978, "conductance_per_fOhm_m2": 0.5587, "perfect_crystal's_ballistic_conductance_per_fOhm_m2": 1.23, "percent_of_channels_reflected": 54.7, "program's_estimate_of_the_k_sum's_error_in_the_conductance_percent": 0.8}, "LAK": {"specific_resistance_fOhm_m2": 1.14, "conductance_per_fOhm_m2": 0.4979, "perfect_crystal's_ballistic_conductance_per_fOhm_m2": 1.15, "percent_of_channels_reflected": 56.5, "program's_estimate_of_the_k_sum's_error_in_the_conductance_percent": 0.7}}, "clean_boundary's_specific_resistance_fOhm_m2": {"r²SCAN": 0.767, "PBEsol": 0.738, "LAK": 0.802}, "added_resistance_fOhm_m2": {"r²SCAN": 0.283, "PBEsol": 0.24, "LAK": 0.334}, "added_as_percent_of_the_clean": {"r²SCAN": 37, "PBEsol": 33, "LAK": 42}, "agreement": "All 3 methods with a value have it raise the resistance, by 33% to 42%.", "in_r²SCAN": {"guest's_neighbours_within_1.25_times_its_shortest_bonds_A": {"Mo": [2.42, 2.42, 2.51, 2.52, 2.55, 2.65, 2.81, 2.86, 2.88]}, "widening_over_the_clean_boundary_A": -0.2, "grains'_slide_from_the_start_A": 0.4, "largest_change_in_a_distance_under_3.5_A_from_the_start_A": 0.71, "guest's_Bader_charge_e": -1.12}, "notes_on_the_results": {"doubts": ["From its start at the searched site the grains slid by 0.4 Å, and neighbours' distances changed by up to 0.7 Å. So the boundary has changed its form, and the added resistance includes that.", "In r²SCAN and PBEsol and LAK this cell or the clean one lacks the second, refined self-consistent run, so their difference is less sure.", "In the transmission's longer slab r²SCAN leaves a force of 0.12 eV/Å on a relaxed atom."]}}, {"guests_per_nm2": 5.38, "guests'_spacing_along_their_rows_and_between_those_A": [2.7, 6.8], "doubts": ["Some of these results are doubtful; see the notes after them."], "results": {"r²SCAN": {"specific_resistance_fOhm_m2": 1.09, "conductance_per_fOhm_m2": 0.5187, "perfect_crystal's_ballistic_conductance_per_fOhm_m2": 1.19, "percent_of_channels_reflected": 56.4, "program's_estimate_of_the_k_sum's_error_in_the_conductance_percent": 0.7}, "PBEsol": {"specific_resistance_fOhm_m2": 1.01, "conductance_per_fOhm_m2": 0.5476, "perfect_crystal's_ballistic_conductance_per_fOhm_m2": 1.23, "percent_of_channels_reflected": 55.6, "program's_estimate_of_the_k_sum's_error_in_the_conductance_percent": 0.7}, "LAK": {"specific_resistance_fOhm_m2": 1.18, "conductance_per_fOhm_m2": 0.487, "perfect_crystal's_ballistic_conductance_per_fOhm_m2": 1.15, "percent_of_channels_reflected": 57.5, "program's_estimate_of_the_k_sum's_error_in_the_conductance_percent": 0.7}}, "clean_boundary's_specific_resistance_fOhm_m2": {"r²SCAN": 0.767, "PBEsol": 0.738, "LAK": 0.802}, "added_resistance_fOhm_m2": {"r²SCAN": 0.321, "PBEsol": 0.276, "LAK": 0.379}, "added_as_percent_of_the_clean": {"r²SCAN": 42, "PBEsol": 37, "LAK": 47}, "agreement": "All 3 methods with a value have it raise the resistance, by 37% to 47%.", "in_r²SCAN": {"guest's_neighbours_within_1.25_times_its_shortest_bonds_A": {"Mo": [2.39, 2.43, 2.44, 2.45, 2.5, 2.57, 2.83], "P": [2.73, 2.73]}, "widening_over_the_clean_boundary_A": -0.34, "grains'_slide_from_the_start_A": 0.66, "largest_change_in_a_distance_under_3.5_A_from_the_start_A": 0.61, "guest's_Bader_charge_e": -0.95}, "notes_on_the_results": {"doubts": ["From its start at the searched site the grains slid by 0.7 Å, and neighbours' distances changed by up to 0.6 Å. So the boundary has changed its form, and the added resistance includes that.", "In r²SCAN and PBEsol and LAK this cell or the clean one lacks the second, refined self-consistent run, so their difference is less sure.", "In the transmission's longer slab r²SCAN leaves a force of 0.11 eV/Å on a relaxed atom."]}}], "the_boundary": {"about": "In r²SCAN, for the clean boundary in the periodic bicrystal. A bond joins atoms within 3.8 Å. An atom is disturbed if its neighbours lie, as a root mean square, over a tenth of the shortest bond from their places in either grain.", "lattice_constants_A": [3.151, 3.151, 3.151], "energy_J_m2": 1.988, "excess_volume_A3_per_A2": 0.24, "repeat's_area_A2": 18.6, "the_boundary's_plane_is": "no mirror or glide plane", "disturbed_atoms_per_nm2": 32.3, "net_bonds_missing_per_nm2": 10.8, "shortest_distances_A": {"bicrystal": {"Mo–Mo": 2.5}, "bulk": {"Mo–Mo": 2.73}}}, "structure_at_5.38_guests_per_nm2": {"guest's_place_among_the_atoms_between_counted_from_0": 12, "repeat_in_the_plane_A": [[2.7287, 0.0, 0.0], [-0.9096, 6.8065, 0.0]], "lower_crystal": {"fills_the_heights_below_A": 3.265, "vectors_A": [[2.7287, 0.0, 0.0], [-0.9096, 6.8065, 0.0], [-0.9096, 2.4309, 0.8421]], "atoms_A": [["Mo", -0.014, 4.584, 6.213]]}, "atoms_between_A": [["Mo", 1.81, 4.093, 3.69], ["Mo", 0.89, 6.525, 4.521], ["Mo", 0.892, 2.143, 5.368], ["Mo", -0.021, 4.577, 6.206], ["Mo", -0.012, 0.203, 7.057], ["Mo", 1.805, 2.649, 7.905], ["Mo", 0.918, 5.065, 8.742], ["Mo", 0.889, 0.703, 9.564], ["Mo", -0.019, 3.126, 10.46], ["Mo", 1.855, 5.507, 11.21], ["Mo", 1.719, 1.204, 12.044], ["Mo", 0.861, 3.53, 13.19], ["P", 0.872, 5.975, 13.388], ["Mo", 2.432, 1.246, 14.612], ["Mo", -0.328, 5.479, 15.391], ["Mo", 0.604, 3.104, 16.194], ["Mo", 1.506, 0.651, 17.083], ["Mo", 1.482, 5.026, 17.909], ["Mo", -0.325, 2.594, 18.746], ["Mo", 0.576, 0.16, 19.595], ["Mo", 0.579, 4.533, 20.432], ["Mo", 1.489, 2.111, 21.279], ["Mo", 1.498, 6.481, 22.11]], "upper_crystal": {"fills_the_heights_above_A": 22.538, "vectors_A": [[-2.7287, 0.0, 0.0], [0.9096, -6.8065, 0.0], [0.9096, -2.4309, 0.8421]], "atoms_A": [["Mo", 2.404, 2.598, 18.748]]}}, "run_times": ["r²SCAN relaxation between two leads, in our DFT code, 2 runs (39 atoms): 66 to 103 s each on 16 vCPUs (AMD EPYC, Intel Xeon 6975P-C).", "r²SCAN relaxation of a bicrystal and its third vector, in our DFT code (150 atoms): 24 s on one H100.", "r²SCAN relaxation of a bicrystal and its third vector, in our DFT code (150 atoms): 181 s on 32 vCPUs (AMD EPYC).", "r²SCAN relaxation between two leads, in our DFT code (195 atoms): 34 s on one H100.", "r²SCAN transmission in our DFT code, 2 runs (118 to 295 atoms): 147 to 544 s each on one H100.", "PBEsol transmission in our DFT code, 2 runs (118 to 295 atoms): 107 to 440 s each on one H100.", "LAK transmission in our DFT code, 2 runs (118 to 295 atoms): 165 to 700 s each on one H100.", "r²SCAN transmission in our DFT code, 2 runs (59 atoms): 1,478 to 2,226 s each on 16 vCPUs (Intel Xeon).", "PBEsol transmission in our DFT code, 2 runs (59 atoms): 1,096 to 1,383 s each on 16 vCPUs (Intel Xeon, Intel Xeon 6975P-C).", "LAK transmission in our DFT code, 2 runs (59 atoms): 1,952 to 2,984 s each on 16 vCPUs (AMD EPYC 9755, Intel Xeon 6975P-C).", "r²SCAN relaxation of a bicrystal and its third vector, in our DFT code, 4 runs (30 to 60 atoms): 48 to 270 s each on 16 vCPUs (AMD EPYC, AMD EPYC 9755, Intel Xeon 6975P-C).", "r²SCAN relaxation between two leads, in our DFT code (78 atoms): 248 s on 32 vCPUs (AMD EPYC 9755)."]}